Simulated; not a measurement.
{"formula": "Pd4AgAu2", "space_group": "P1", "property": "relaxed structure and formation energy", "method": {"name": "r²SCAN", "program": "dft", "known_error": "On alloys and other crystals with few anions or none in our tests, it missed measured formation enthalpies by 0.05 eV per atom and volumes by 1.5% on average. Its competing phases and elements may have used any of our builds. Put on one zero, their energies agreed within 0.13 meV per atom in nine of ten, but about one magnetic run in fifty ended in another state."}, "notes": ["A learned potential took the relaxation's first steps, and DFT finished it. No distortion of lower symmetry was looked for, except any that an order of spins or orbitals brings, so the crystal may be unstable against one.", "The values with spin–orbit coupling rest on a further run, with no atom moved. All the others leave it out.", "The hull is built from a list of measured and predicted phases of these elements, in the same method. Most of those were relaxed by a learned potential and then loosely by DFT, which in a few left the potential's cell as it was.", "In our tests the cohesive energies of 22 transition metals missed by 0.4 eV per atom on average, and a compound carries its elements' errors in proportion.", "The states at the Fermi level are averaged over about 0.1 eV.", "A label such as Pd1 counts that element's sites, in the structure's order.", "The formation energy is relative to fcc Pd (ferromagnetic in r²SCAN, unlike the real metal; the moments lower that metal by about 10 meV per Pd atom), fcc Ag and fcc Au.", "Our list of phases has no other structure of this formula, so none was compared."], "structure": {"cell": {"a": 4.899, "b": 6.31, "c": 7.474, "alpha": 89.94, "beta": 89.78, "gamma": 104.91}, "sites": [["Pd", "1a", 0, 0, 0], ["Pd", "1a", 0.0015, 0.4986, 0.4995], ["Pd", "1a", 0.2884, 0.3651, 0.2147], ["Pd", "1a", 0.4307, 0.288, 0.5706], ["Pd", "1a", 0.4356, 0.788, 0.071], ["Pd", "1a", 0.7191, 0.6473, 0.7857], ["Pd", "1a", 0.8582, 0.075, 0.6423], ["Pd", "1a", 0.8631, 0.5768, 0.1417], ["Ag", "1a", 0.1455, 0.9311, 0.3542], ["Ag", "1a", 0.5756, 0.7131, 0.4282], ["Au", "1a", 0.1467, 0.4316, 0.8564], ["Au", "1a", 0.2844, 0.8594, 0.7129], ["Au", "1a", 0.5721, 0.2167, 0.9293], ["Au", "1a", 0.7191, 0.1508, 0.2866]], "relaxed_in": "r²SCAN", "before_relaxation": {"source": "a calculated one from the Alexandria database", "space_group": "P1", "cell": {"a": 4.941, "b": 6.383, "c": 7.553, "alpha": 90.1, "beta": 90.3, "gamma": 104.85}, "sites": [["Pd", "1a", 0, 0, 0], ["Pd", "1a", 0.0015, 0.4992, 0.4996], ["Pd", "1a", 0.2876, 0.3652, 0.2147], ["Pd", "1a", 0.4311, 0.2896, 0.571], ["Pd", "1a", 0.4358, 0.7881, 0.0712], ["Pd", "1a", 0.7197, 0.6482, 0.7864], ["Pd", "1a", 0.8586, 0.0763, 0.6428], ["Pd", "1a", 0.8632, 0.5773, 0.1419], ["Ag", "1a", 0.1456, 0.9319, 0.3545], ["Ag", "1a", 0.5757, 0.714, 0.4286], ["Au", "1a", 0.1467, 0.4324, 0.8567], ["Au", "1a", 0.2851, 0.8607, 0.7131], ["Au", "1a", 0.5722, 0.2175, 0.9296], ["Au", "1a", 0.7185, 0.1513, 0.2868]]}}, "values": {"formation_energy_eV_per_atom": -0.079, "energy_above_hull_meV_per_atom": 12, "cohesive_energy_eV_per_atom": 3.81, "band_gap_eV": 0.0, "states_at_fermi_level_per_eV_per_atom": 0.76, "unenhanced_sommerfeld_coefficient_mJ_per_K2_per_mol_of_atoms": 1.79, "density_g_per_cm3": 13.8, "volume_Å3_per_atom": 15.95, "magnetic_order": "none", "formation_energy_with_spin_orbit_eV_per_atom": -0.086, "band_gap_with_spin_orbit_eV": 0.0, "states_at_fermi_level_with_spin_orbit_per_eV_per_atom": 0.76, "dimensions_of_bonding": 3, "is_polar": true, "nearest_neighbours_Å": {"Pd–Au": 2.78, "Pd–Ag": 2.79, "Pd–Pd": 2.79, "Au–Au": 2.82}, "neighbours": {"Pd1 and Pd6": "6 Pd at 2.79 to 2.87 Å, 1 Ag at 2.81 to 2.82 Å and 5 Au at 2.80 to 2.85 Å [cuboctahedron]", "Pd2": "3 Au (1 at 2.78, 1 at 2.82 and 1 at 2.84 Å), 6 Pd at 2.79 to 2.83 Å and 3 Ag (1 at 2.82, 1 at 2.84 and 1 at 2.85 Å) [cuboctahedron]", "Pd3 and Pd4": "2 Ag at 2.79 to 2.84 Å, 6 Pd at 2.79 to 2.87 Å and 4 Au at 2.80 to 2.84 Å [cuboctahedron]", "Pd5": "6 Pd at 2.79 to 2.85 Å, 4 Au at 2.82 to 2.86 Å and 2 Ag at 2.82 and 2.83 Å [cuboctahedron]", "Pd7": "5 Pd (1 at 2.79, 2 at 2.82 and 2 at 2.83 Å), 5 Au (2 at 2.82, 2 at 2.83 and 1 at 2.84 Å) and 2 Ag at 2.84 Å [cuboctahedron]", "Pd8": "7 Pd at 2.79 to 2.84 Å, 2 Ag at 2.80 and 2.81 Å and 3 Au (1 at 2.81, 1 at 2.82 and 1 at 2.84 Å) [cuboctahedron]", "Ag1": "7 Pd at 2.80 to 2.85 Å, 2 Ag at 2.83 and 2.85 Å and 3 Au (1 at 2.83 and 2 at 2.84 Å) [cuboctahedron]", "Ag2": "8 Pd at 2.79 to 2.84 Å, 2 Ag at 2.83 and 2.85 Å and 2 Au at 2.84 and 2.87 Å [cuboctahedron]", "Au1": "3 Au (2 at 2.82 and 1 at 2.84 Å) and 9 Pd (3 at 2.82, 5 at 2.83 and 1 at 2.84 Å) [cuboctahedron]", "Au2": "8 Pd at 2.80 to 2.85 Å, 2 Au at 2.82 and 2.84 Å and 2 Ag at 2.83 and 2.84 Å [cuboctahedron]", "Au3": "4 Au (1 at 2.82, 1 at 2.83 and 2 at 2.84 Å) and 8 Pd (1 at 2.82, 5 at 2.83 and 2 at 2.84 Å) [cuboctahedron]", "Au4": "8 Pd at 2.78 to 2.86 Å, 1 Au at 2.83 Å and 3 Ag (2 at 2.84 and 1 at 2.87 Å) [cuboctahedron]"}, "lowest_mixture_of_other_formulas": [{"formula": "Pd2AgAu", "space_group": "Imma", "share_of_atoms": 0.571, "formation_energy_eV_per_atom": -0.104, "structure_is_by_analogy": true}, {"formula": "Pd3Au", "space_group": "Pm-3m", "share_of_atoms": 0.286, "formation_energy_eV_per_atom": -0.055, "structure_is_from": "the Materials Project"}, {"formula": "PdAu", "space_group": "I4_1/amd", "share_of_atoms": 0.143, "formation_energy_eV_per_atom": -0.111, "structure_is_from": "our own calculations"}], "energy_above_that_mixture_meV_per_atom": 12}, "notes_on_the_results": {"notes": ["The relaxed crystal is itself among the listed phases, one from Alexandria.", "No lower state came from starting with parallel or opposed spins."]}, "run_times": {"relaxation_and_ground_state": ["The learned potential PET-MAD, first guess at the structure, which DFT may not use (14 atoms): 14 s on 4 vCPUs (AMD EPYC).", "r²SCAN single point (14 atoms, 48 k-points, spin-polarised): 36 s on 4 vCPUs (AMD EPYC).", "r²SCAN single point, 14 runs (14 atoms): from 18 s to 91 s (both of those: 160 k-points, spin-polarised, light settings) on 16 vCPUs, summing to 9.7 min.", "r²SCAN relaxation (14 atoms, 180 k-points, 5 steps): 36 s on 16 vCPUs (AMD EPYC).", "r²SCAN single point with band energies (14 atoms, 210 k-points, bands at 544 k-points): 3.1 min on 16 vCPUs (Intel Xeon).", "r²SCAN single point with density of states (14 atoms, 90 k-points, 720-point k-mesh for the density of states): 33 s on 16 vCPUs (AMD EPYC).", "r²SCAN+SOC single point with density of states (14 atoms, 90 k-points, 720-point k-mesh for the density of states): 2.7 min on 16 vCPUs (AMD EPYC).", "Together these used 4.5 vCPU-hours."]}}